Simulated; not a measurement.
{"formula": "Ta6VMo", "space_group": "I4/mmm", "property": "electric field gradients and quadrupole couplings", "method": {"name": "r²SCAN", "program": "dft", "known_error": "In our tests on 74 crystals, none a known magnet or with a U, 83 quadrupole couplings lay typically 10% from the measured ones, but small ones can be far off, and in four salts with nearly degenerate d orbitals Fe's Mössbauer splittings were mostly 1.6 to 3 times too large."}, "notes": ["The gradients are for atoms at rest. Vzz is the tensor's principal value of largest size. A coupling is the size of eQVzz/h, for the isotope's tabulated quadrupole moment Q (Stone, IAEA, INDC(NDS)-0833, 2021). A site's number counts its element's sites in the structure's order.", "Spin–orbit coupling is left out, which can move the gradients at and beside Ta. In our tests it moved some heavy elements' by next to nothing, and Bi's in Bi₂Se₃ by over half.", "The remaining notes are on the crystal's structure and ground state.", "r²SCAN can give a metal moments that are too large, or that the real one lacks, and can choose the wrong order."], "caution": "Some of these results are doubtful; see the notes after them.", "values": {"sites": {"Ta1": {"Vzz_1e21_V_per_m2": 1.18, "asymmetry": 0.37, "isotope": "181Ta", "quadrupole_coupling_size_MHz": 90.6, "highest_NQR_line_MHz": 19.2}, "Ta2": {"Vzz_1e21_V_per_m2": -4.91, "asymmetry": 0.35, "isotope": "181Ta", "quadrupole_coupling_size_MHz": 376, "highest_NQR_line_MHz": 79.6}, "V": {"Vzz_1e21_V_per_m2": 0.63, "asymmetry": 0.25, "Vzz_axis": "along c", "isotope": "51V", "quadrupole_coupling_size_MHz": 0.794, "highest_NQR_line_MHz": 0.169}, "Mo": {"Vzz_1e21_V_per_m2": -1.98, "asymmetry": 0.04, "isotope": "95Mo", "quadrupole_coupling_size_MHz": 1.05, "highest_NQR_line_MHz": 0.316}}}, "structure": {"cell": {"a": 4.583, "c": 13.151}, "sites": [["Ta", "4e", 0, 0, 0.2485], ["Ta", "8g", 0, 0.5, 0.1198], ["V", "2a", 0, 0, 0], ["Mo", "2b", 0, 0, 0.5]], "relaxed_in": "r²SCAN", "starting_structure": "a calculated one from the Alexandria database"}, "ground_state": {"method": "r²SCAN", "program": "dft", "energy_above_hull_meV_per_atom": 36, "magnetic_order": "antiferromagnetic"}, "notes_on_the_results": {"notes": ["By Löwdin's projections, V's d orbitals hold 3.86 electrons, and dxy + dx²−y² − (dxz + dyz)/2 − dz² is +0.06, with z along the axis of Vzz. These counts move charge from anions to cations, so they compare only between sites with like neighbours, and to about 0.03 electron. A positive imbalance makes Vzz more positive, but uneven p orbitals, which aren't counted, often outweigh it.", "At Ta1, Ta2 and Mo, a coarser mesh of k-points may change the gradient by up to a quarter, or by 0.04 × 10²¹ V/m² where it is small.", "The gradients are those of the magnetic state, whose order, uneven filling of the orbitals or slight distortion can give a site a gradient or an asymmetry that the structure's symmetry forbids. Where it makes a site's atoms differ, the largest is given. Vzz runs from −4.91 to −4.34 at Ta2. An NQR line leaves out the hyperfine field of that order, which would split it."]}, "run_times": {"this_property": ["r²SCAN single point with electric field gradients, 2 runs (16 atoms, spin-polarised): 63 s (392 k-points) and 96 s (784 k-points) on 16 vCPUs (AMD EPYC).", "r²SCAN single point (16 atoms, 392 k-points, spin-polarised): 68 s on 16 vCPUs (AMD EPYC).", "Together these used 61 vCPU-minutes."]}}